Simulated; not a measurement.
{"formula": "Ag2GeS3", "space_group": "Cc", "property": "elastic stiffness", "method": {"name": "r²SCAN, from the stresses under strains of about 1% with the atoms relaxed, at 0 K", "program": "dft", "known_error": "In our tests of r²SCAN on semiconductors and insulators without moments, the bulk modulus was typically 6% from the measured one (167 crystals), and the shear modulus 4%, mostly too high (57)."}, "notes": ["The constants are the independent ones, in Voigt's notation, with x along a and y in the plane of a and b.", "The first three moduli are a polycrystal's, as Hill's means of Reuss's and Voigt's bounds, and they give the sound speeds and the Debye temperature. The hydrostatic bulk modulus is a single crystal's, in the limit of zero pressure. The minimum conductivity is Cahill's estimate of what vibrations alone would carry in the same solid fully disordered, at high temperature, and isn't the crystal's.", "An elastically stable crystal can still have unstable vibrations.", "The remaining notes are on the crystal's structure and ground state.", "r²SCAN puts Cu's and Ag's filled d levels too high, so such a compound's gap is typically 0.6 to 1.1 eV too narrow, and can close."], "caution": "The crystal's structure or ground state is in some doubt; see the notes after the results.", "values": {"bulk_modulus_GPa": 55.6, "shear_modulus_GPa": 13.9, "young_modulus_GPa": 38.4, "poisson_ratio": 0.38, "elastically_stable": true, "elastic_constants_GPa": {"C11": 69.5, "C12": 44.5, "C13": 39.3, "C22": 97.4, "C23": 45.5, "C33": 84.0, "C44": 13.8, "C55": 12.0, "C66": 11.7, "C15": 7.7, "C25": -7.6, "C35": -1.2, "C46": -4.3}, "density_g_per_cm3": 4.79, "hydrostatic_bulk_modulus_GPa": 54.5, "bulk_modulus_bounds_GPa": [54.5, 56.6], "shear_modulus_bounds_GPa": [12.1, 15.6], "universal_anisotropy_index": 1.5, "bulk_over_shear_modulus": 4.01, "young_moduli_along_x_y_z_GPa": [34.0, 51.5, 55.4], "linear_compressibilities_along_x_y_z_per_TPa": [9.77, 2.81, 5.76], "longitudinal_sound_speed_km_per_s": 3.93, "transverse_sound_speed_km_per_s": 1.7, "mean_sound_speed_km_per_s": 1.92, "debye_temperature_K": 204, "minimum_lattice_thermal_conductivity_W_per_m_K": 0.52}, "measured": ["Measured on Ag2GeS3 (orthorhombic, Cmc21): density 4.828 g/cm³ (calculated from lattice parameters, X-ray).", "Measured on Ag2GeS3 (orthorhombic, Cmc21): density 4.82 g/cm³ (experimental)."], "structure": {"cell": {"a": 6.739, "b": 12.371, "c": 6.639, "beta": 105.44}, "sites": [["Ag", "4a", 0, 0.0971, 0], ["Ag", "4a", 0.0213, 0.2593, 0.5112], ["Ge", "4a", 0.4751, 0.0804, 0.4801], ["S", "4a", 0.1058, 0.4334, 0.3427], ["S", "4a", 0.1252, 0.2753, 0.9027], ["S", "4a", 0.1406, 0.0812, 0.3997]], "relaxed_in": "r²SCAN", "starting_structure": "a calculated one from the Open Quantum Materials Database"}, "ground_state": {"method": "r²SCAN", "program": "dft", "energy_above_hull_meV_per_atom": 7, "magnetic_order": "none"}, "notes_on_the_results": {"notes": ["The remaining notes are on the crystal's structure and ground state.", "Started from a learned potential's guess instead, DFT relaxes the crystal into another form, with space group Cc and 21.77 Å³ per atom, which is 7 meV per atom lower.", "The crystal lies 7 meV per atom above another structure of this formula, one from our own calculations in space group Cc too but with its atoms arranged differently."]}, "run_times": {"this_property": ["r²SCAN relaxation in a fixed cell for the elastic constants, 9 runs (12 atoms, 192 k-points): from 26 s (3 steps) to 1.9 min (7 steps) on 16 vCPUs, summing to 8.6 min.", "r²SCAN single point for the elastic constants (12 atoms, 192 k-points): 13 s on 16 vCPUs (AMD EPYC).", "Together these used 2.3 vCPU-hours."]}}